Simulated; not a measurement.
{"formula": "HfNbZn", "space_group": "Amm2", "property": "plasma frequency and Fermi velocity", "method": {"name": "r²SCAN", "program": "The DFT code and BoltzTraP2 26.3.1", "known_error": "In our tests on 28 metals, its plasma frequencies missed the measured ones by 13% in the median and were mostly too high, most of all in the magnets Fe and FeSn, at 1.7 and 2.6 times the measured."}, "notes": ["BoltzTraP2 interpolated the bands from 318 irreducible k-points. The sums over the Fermi surface are at 300 K, without spin–orbit coupling. The plasma frequency is Drude's, unscreened. All electrons are taken to have one mean free path λ, which isn't calculated. Correlations that make electrons heavier are left out."], "structure": {"cell": {"a": 3.572, "b": 4.504, "c": 13.341}, "sites": [["Hf", "2a", 0, 0, 0], ["Hf", "2a", 0, 0, 0.3303], ["Nb", "2a", 0, 0, 0.6619], ["Nb", "2b", 0.5, 0, 0.8211], ["Zn", "2b", 0.5, 0, 0.1681], ["Zn", "2b", 0.5, 0, 0.4953]], "relaxed_in": "r²SCAN", "starting_structure": "a calculated one from the Alexandria database"}, "values": {"plasma_frequency_eV": 3.33, "rms_fermi_velocity_1e5_m_per_s": 2.9, "resistivity_times_mean_free_path_1e-16_ohm_m2": 14.0, "lowest_plasma_frequency_eV": 2.41, "highest_plasma_frequency_eV": 4.32, "resistivity_times_mean_free_path_along_best_axis_1e-16_ohm_m2": 9.0, "resistivity_times_mean_free_path_along_worst_axis_1e-16_ohm_m2": 21.5}, "ground_state": {"method": "r²SCAN", "program": "dft", "energy_above_hull_meV_per_atom": 82, "magnetic_order": "none"}, "notes_on_the_results": {"notes": ["The plasma frequency is 4.32 eV along a, 2.96 along c and 2.41 along b, with a root mean square of 3.33. On their own k-mesh, these sums have 0.90 states per eV and atom at the Fermi level.", "The resistivity times λ is 9.00 × 10⁻¹⁶ Ω m² along a, 17.9 along c and 21.5 along b, with a harmonic mean of 14.0."]}, "run_times": {"this_property": ["r²SCAN single point with band energies (6 atoms, 432 k-points, bands at 120 k-points): 28 s on 4 vCPUs (Intel Xeon).", "r²SCAN single point with band energies, 2 runs (6 atoms, 432 k-points): 13 s (bands at 318 k-points) and 17 s (bands at 320 k-points) on 16 vCPUs.", "BoltzTraP2, band interpolation and Boltzmann transport, 2 runs (6 atoms, 5 bands): 3 s (120 irreducible k-points) and 4 s (318 irreducible k-points) on 4 vCPUs (Intel Xeon).", "Together these used 10 vCPU-minutes."]}}